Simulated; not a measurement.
{"property": "adsorption energy", "adsorbate": "Si2H6", "adsorbate_name": "disilane", "adsorbate_formula": "H6Si2", "surface": "bare Mo(110)", "series": ["Adsorption of Si2H6 on the close-packed faces of bare metals, changing the metal", "Adsorption of Si2H6 on the metals, nitrides and oxides that meet in selective deposition, changing the surface"], "definition": "The energy of the slab with one adsorbate, less those of the relaxed clean slab and the free adsorbate, so that a negative one means binding. It has no zero-point, thermal or spin–orbit term.", "method": "Plane-wave PAW DFT, with a dipole correction and Gaussian smearing of 0.2 eV, extrapolated to none. r²SCAN+rVV10 relaxed the slabs at a cutoff of 570 eV with a Γ-centred 3×3 mesh. rev-vdW-DF2, vdW-DF2 and RPBE each relaxed the lowest structure and its references again, with no search of its own (so a looser form may be lower in it) and with the slab scaled to its own lattice, at 510 eV (570 for vdW-DF2). The free adsorbate is in a box, at Γ with 0.01 eV of smearing. The DFT code's cutoffs are the middle of a smooth edge, and its single points have its search for lower electronic states. The slab's runs have no spin.", "slab": "The slab was cut from the bulk crystal, with 4 atomic layers. The lowest 2 are held at the bulk's places. Its cell has 64 Mo, and one adsorbate on one side, which is 0.89 per nm².", "search": "The learned potential PET-MAD with D3 and another learned potential proposed poses from 240 starts and 48 further moves. DFT took a few steps in 4 trials, and went on to relax 3. The search was for the whole molecule, and didn't look for its reactions, whose products may lie much lower. Starts were put in contact, so a barrier may lie between the gas and a structure here.", "known_errors": "Against 16 measured energies of NH₃ and small organic molecules on Cu, Ag, Au and Pt, r²SCAN+rVV10 failed our check. It missed them by 0.22 eV on average (31% of their mean), always binding too strongly, and changes between like cases by 0.22 eV (42%). The other methods' errors in the energies were 11% in rev-vdW-DF2, 34% in vdW-DF2 and 55% in RPBE (4 cases). None of those adsorbates had Si. Against the RPA on its own structures, on Cu, Ru, Mo and TiN, r²SCAN+rVV10 bound molecules more strongly by 0.42 eV on average (44%, in 38 cases), and atoms and radicals by 0.45 eV (12%, in 17). rev-vdW-DF2 did so by 21% and 13%. In 70 random cases, two searches that were at least as thorough as this one differed by over 0.05 eV in five (by up to 1.2 eV, or about 50%), and in a sixth only one of them found a minimum with the molecule whole. So a lower structure is missed in a few per cent or more. In 25 cases, 1.3 to 2 times the area moved the energy by 0.02 eV on average (1%), and 0.19 at most. On ten metallic faces two more held layers moved CO's and O's energies by 0.06 eV on average (2%), and by 0.13 at most.", "doubts": ["Some of these results are doubtful; see the notes after them."], "adsorption_energy_eV": {"r²SCAN+rVV10": -4.83, "rev-vdW-DF2": -4.31, "vdW-DF2": null, "RPBE": -3.34}, "why_null": {"vdW-DF2": "It didn't keep this form in that functional. It is split into 2 × SiH3 (bonded to the surface's Mo). Within the adsorbate 1 Si–Si bond opened."}, "agreement": "The 3 functionals agree on the sign. They span 1.49 eV, or 31% of r²SCAN+rVV10's value.", "lower_product_from_another_start": {"about": "So in r²SCAN+rVV10 the whole adsorbate is at best metastable. The barrier to this wasn't calculated and may be high, and other products may lie lower.", "binding": "It is split into 2 × SiH3 (bonded to the surface's Mo). Within the adsorbate 1 Si–Si bond opened.", "energy_from_the_same_zero_eV": {"r²SCAN+rVV10": -5.11, "rev-vdW-DF2": -4.54, "vdW-DF2": -2.66, "RPBE": -3.59}}, "in_r²SCAN+rVV10": {"geometry": {"about": "A bond here is a distance within 0.4 Å of the sum of two covalent radii, or 0.3 Å with H.", "binding": "2 of its Si are each bonded to 3 Mo of the surface; 4 of its H are each bonded to 1 Mo of the surface.", "bonds_to_the_surface": {"adsorbate Si (which had bonds to 3 H and 1 Si) to surface Mo": {"ang": [2.48, 2.51, 2.51, 2.55, 2.56, 2.58], "bond_index_ICOBI": [0.45, 0.51, 0.39, 0.34, 0.47, 0.31]}, "adsorbate H (which had bonds to 1 Si) to surface Mo": {"ang": [1.83, 1.84, 1.85, 1.85], "bond_index_ICOBI": [0.32, 0.31, 0.3, 0.29]}}, "height_of_its_lowest_Si_over_the_outermost_Mo_ang": 1.91, "its_most_changed_bonds_free_and_adsorbed_ang": {"Si–Si": [[2.335, 2.884]], "Si–H": [[1.485, 1.745], [1.485, 1.723], [1.485, 1.712], [1.485, 1.678]]}, "largest_move_in_the_slab_but_for_H_ang": {"Mo": 0.14}, "shortest_distance_to_its_periodic_images_ang": 4.88}, "parts_of_the_energy_eV": {"straining_the_slab": 0.29, "straining_the_adsorbate": 3.87, "between_its_periodic_images_without_the_slab": 0.0, "joining_the_two_in_those_shapes": -8.99}, "rVV10's_term_within_the_whole_eV": -0.49, "bader_charges_e": {"warning": "Some basins in these runs were ill defined or lay off the nuclei, so these charges are less sure than usual.", "net_on_the_adsorbate's_atoms": -1.1, "at_its_closest_bonds_before_and_after": {"adsorbate Si (which had bonds to 3 H and 1 Si)": [2.05, 1.22], "adsorbate H (which had bonds to 1 Si)": [-0.68, -0.56], "surface Mo": [-0.07, 0.12]}}, "dipole_of_the_free_adsorbate_debye": 0.0, "work_function_clean_and_covered_eV": [4.74, 4.5], "d_band_centre_of_the_clean_site_from_the_fermi_level_eV": {"Mo": -0.22}, "structure": {"about": "In Å, from the slab's nearest atom, with z along the outward normal.", "cell_ang": [[10.891, 0.0, 0.0], [-3.63, 10.268, 0.0], [0.0, 0.0, 28.0]], "adsorbate": ["Si -0.47 -1.53 1.89", "H -0.50 -1.50 3.37", "H -0.37 0.21 1.78", "H -2.03 -2.25 1.83", "Si 0.51 -4.24 1.91", "H 1.75 -5.42 1.88", "H -0.87 -5.18 1.84", "H 0.46 -4.15 3.39"], "nearest_atoms_of_the_slab": ["Mo 0.00 0.00 0.00", "Mo -1.86 -2.57 0.02", "Mo 1.90 -5.22 0.05", "Mo -0.94 -5.16 -0.01", "Mo 0.95 -2.61 0.05", "Mo -0.90 2.54 -0.02", "Mo -2.77 0.01 -0.03", "Mo -4.54 -2.58 -0.03", "Mo 0.02 -7.74 -0.05", "Mo -3.65 -5.15 -0.03", "Mo 4.57 -5.16 -0.02", "Mo 2.74 -0.05 -0.04", "Mo -2.73 -7.73 -0.05", "Mo 1.82 2.54 -0.06"]}}, "as_the_other_functionals_relaxed_it": {"rev-vdW-DF2": {"lattice_longer_by_percent": 0.1, "bond_from_its_Si_to_Mo_ang": 2.49}, "RPBE": {"lattice_longer_by_percent": 1.0, "bond_from_its_Si_to_Mo_ang": 2.5}}, "orbital_levels_from_the_vacuum_eV": {"about": "An empty level within 1.2 eV of the vacuum is left out.", "r²SCAN+rVV10": {"free_adsorbate": {"highest_filled": -7.5}}}, "notes_on_the_results": {"doubts": ["It counts as whole, but has 1 Si–Si bond stretched by over 18%, and so has gone part of the way to a reaction."]}, "runs_below": "They are those on the slab with its adsorbate, and any that ran out of memory. The references' had like inputs, and are left out with their warnings. The first steps were stopped after six on purpose, which the DFT code can call a failure.", "run_times": ["relaxations with a learned potential, and not DFT (72 atoms): 29 s on one shared H100.", "search for poses with the learned potential PET-MAD-S 1.6.0 and D3 (72 atoms): 459 s on 16 vCPUs (AMD EPYC).", "r²SCAN+rVV10 first steps from several poses in the DFT code (72 atoms): 1,218 s on 8 vCPUs (AMD EPYC).", "r²SCAN+rVV10 relaxation, 2 runs (72 atoms): 241 to 243 s each on 8 vCPUs (AMD EPYC).", "run in the DFT code that needed more memory, 2 runs: 310 to 465 s each on 8 vCPUs (AMD EPYC).", "r²SCAN+rVV10 single point (72 atoms): 391 s on 16 vCPUs (AMD EPYC).", "r²SCAN+rVV10 single point (72 atoms): 355 s on 8 vCPUs (AMD EPYC).", "rev-vdW-DF2 relaxation, 2 runs (72 atoms): 378 to 444 s each on 8 vCPUs (AMD EPYC).", "rev-vdW-DF2 single point, 2 runs (72 atoms): 119 to 177 s each on 8 vCPUs (AMD EPYC).", "vdW-DF2 relaxation, 2 runs (72 atoms): 462 to 480 s each on 8 vCPUs (AMD EPYC).", "vdW-DF2 single point, 2 runs (72 atoms): 84 to 89 s each on 16 vCPUs (AMD EPYC).", "RPBE relaxation, 2 runs (72 atoms): 272 to 362 s each on 8 vCPUs (AMD EPYC).", "RPBE single point, 2 runs (72 atoms): 96 to 118 s each on 8 vCPUs (AMD EPYC)."]}